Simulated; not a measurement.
{"fragment": "cyclo[CCH2CH2CHCHCH2CH2CH]", "formula": "C8H11", "face": "Ru(0001)", "about": "Part of a network of reactions for the thermal atomic layer deposition of Ru on itself. The slab was cut from the crystal at rev-vdW-DF2's lattice (a = 2.711, c = 4.276 Å), and is 6.4 Å thick, with its lowest 50% of atoms held. In rev-vdW-DF2's tests of this slab with Cl, CO and an adatom, a finer k-mesh than the energies' moved an energy of adsorption by up to 0.01 eV (0.5%), a wider cell (where the site was the same) by 0.01 eV (0.6%), and more held layers by 0.07 eV (3.3%), where the percentages are of those energies' mean size.", "method": "Plane-wave PAW DFT. rev-vdW-DF2 made the structures and vibrations, from starts that learned potentials proposed, and r²SCAN+rVV10, optB88-vdW and RPBE are single points on those structures. optB88-vdW is close kin to rev-vdW-DF2, so their agreement shows little, and RPBE has no dispersion, so it binds large fragments too weakly. A star marks what is adsorbed. Each fragment is alone in its cell on a clean face, where a film that grows is crowded and rough. Energies are electronic, with no zero-point energy unless they say so. The slab is Ru64, with its lowest 32 atoms held, in a cell of 1.02 nm² by 22.5 Å, with a dipole correction. Its k-mesh is 2×2 shifted for structures and 3×3 shifted for energies, which are extrapolated from a Gaussian smearing of 0.2 eV. Each energy had a search for lower electronic states. rev-vdW-DF2's also tested for a magnet, and the other methods have spin only where it found one. Free molecules and solids were relaxed in rev-vdW-DF2 too, in cells and meshes of their own, and each method has one cutoff for them and the slab. Atoms count as bonded within 1.22 times the sum of their covalent radii plus 0.1 Å, and hollows of different stacking aren't told apart. Wavenumbers are with the slab held still, so by the reduced mass the stretch of a bond to one of its atoms is too low, by up to about half where that atom is much the lighter.", "search": "The learned potential PET-MAD relaxed 112 starts, which were made by docking it at random sites. It then tried 96 changes to the lowest. Another learned potential relaxed 144 more starts. DFT relaxed 5 of the proposed structures.", "known_errors": ["Against 9 binding energies of H, O and small molecules on Ru, Rh and Ir, derived from measurements, the mean absolute error was 0.33 eV (29% of the mean size) in rev-vdW-DF2, 0.49 (43%) in r²SCAN+rVV10, 0.33 (29%) in optB88-vdW and 0.29 (25%) in RPBE. In rev-vdW-DF2, all of them were too strong. RPBE's error is mostly that of NH₃ and two alkanes, which it binds too weakly or not at all. In rev-vdW-DF2, 7 differences between them of over 0.2 eV (0.61 on average) were 25% off, and 100% had the right sign. So rev-vdW-DF2 missed our pass mark (0.2 eV and 25%, with differences under 50% off and 85% right in sign). Trends between faces are barely tested. No measured case had a halogen, a precursor or a large ligand, or was on Mo or a compound.", "A random 75 early fragments were searched again, about three times as hard and from another seed. In rev-vdW-DF2 that found a state over 0.1 eV lower (3% of a mean formation energy) in 6 of them, by at most 0.8 eV. The larger ones among them had had about 50 to 65 starts on PET-MAD, where later ones have 112."], "first_starts_that_became_something_else_on_PET-MAD": {"cyclo[CCCH2CH2CHCHCH2CH2]* + H*": 9, "cyclo[CCH2CH2CCHCH2CH2CH]* + H*": 4, "cyclo[CCH2CH2CHCCH2CH2CH]* + H*": 3, "[CH]1[CH2][CH2][CH]2[CH][CH2][CH2][C]12*": 2}, "formation_energy_eV": {"reaction": "8 CH4(g) → cyclo[CCH2CH2CHCHCH2CH2CH]* + 10.5 H2(g)", "rev-vdW-DF2": 6.01, "r²SCAN+rVV10": 6.61, "optB88-vdW": 6.27, "RPBE": 9.32, "range": "3.31 eV, 47% of their mean size (0.60 eV without RPBE)", "signs": "agree"}, "in_rev-vdW-DF2": {"bonded": "C to 2 Ru (×4); H to 1 Ru (×3)", "bonds_to_the_slab_Å": {"C1–Ru(s)": [2.03, 2.2], "C2–Ru(s)": [2.24, 2.33], "H3–Ru(s)": [1.86], "C10–Ru(s)": [2.2, 2.29], "H11–Ru(s)": [1.87], "C12–Ru(s)": [2.25, 2.31], "H13–Ru(s)": [1.9]}, "own_bonds_Å": {"C1–C2": 1.43, "C2–H3": 1.18, "C2–C4": 1.53, "C4–C7": 1.54, "C7–C10": 1.52, "C10–H11": 1.18, "C10–C12": 1.45, "C12–H13": 1.17, "C12–C14": 1.53, "C1–C17": 1.51, "C14–C17": 1.54}, "bader_charge_e": -0.66, "bader_charges_e": {"C1": -0.28, "C2": -0.2, "C4": 0.05, "C7": 0.04, "C10": -0.2, "C12": -0.2, "C14": 0.05, "C17": 0.03}, "work_function_eV": {"clean": 5.3, "with_it": 4.0}, "d_band_centre_of_the_bonded_atoms_when_clean_eV": -1.46, "largest_move_of_a_slab_atom_Å": 0.38, "wavenumbers_cm-1": "90 124 145 171 200 239 247 300 322 326 419 454 497 520 654 672 769 797 814 826 858 893 934 966 989 1000 1024 1066 1123 1129 1157 1183 1196 1218 1256 1268 1283 1295 1306 1342 1397 1409 1413 1418 1424 1445 2118 2137 2215 2746 2870 2900 2903 2931 2940 2974 2982", "poses_and_their_eV_above_it_on_the_structures_mesh": [["C to 2 Ru (×4); H to 1 Ru (×3)", 0.0], ["C to 3 Ru; C to 1 Ru (×2); H to 1 Ru; C to 2 Ru", 0.15], ["C to 3 Ru; C to 1 Ru (×2); H to 1 Ru (×2); C to 2 Ru", 0.16], ["C to 2 Ru (×2); C to 1 Ru (×2); H to 1 Ru", 0.18], ["C to 3 Ru; C to 1 Ru (×4); H to 1 Ru", 0.28]], "structure_Å": "C1 0.00 0.00 1.76; C2 0.75 1.20 1.99; H3 1.90 1.06 1.83; C4 0.57 2.11 3.21; H5 1.53 2.58 3.45; H6 0.31 1.48 4.08; C7 -0.49 3.20 2.99; H8 0.01 4.11 2.61; H9 -0.96 3.49 3.94; C10 -1.56 2.82 1.98; H11 -2.27 3.75 1.87; C12 -2.32 1.58 2.01; H13 -3.46 1.80 1.90; C14 -2.11 0.54 3.11; H15 -3.07 0.03 3.30; H16 -1.83 1.05 4.04; C17 -1.06 -0.52 2.72; H18 -0.57 -0.96 3.61; H19 -1.58 -1.38 2.23; Ru(s) -0.77 1.53 0.38; Ru(s) 0.59 -0.88 0.03; Ru(s) 1.95 1.49 0.02; Ru(s) -2.10 3.87 0.01; Ru(s) -3.49 1.44 0.04"}, "run_times": ["a search for a fragment's poses with the learned potential PET-MAD (83 atoms): 440 s on 16 vCPUs (AMD EPYC).", "relaxations with a learned potential, and not DFT (83 atoms): 42 s on one shared H100.", "rev-vdW-DF2 relaxation of a slab, 6 runs (64 to 83 atoms): 29 to 129 s each on 16 vCPUs (AMD EPYC, Intel Xeon).", "rev-vdW-DF2 single point on a slab, with a search for lower electronic states, 3 runs (64 to 83 atoms): 16 to 310 s each on 16 vCPUs (AMD EPYC).", "r²SCAN+rVV10 single point on a slab, with a search for lower electronic states, 2 runs (64 to 83 atoms): 130 to 164 s each on 16 vCPUs (AMD EPYC).", "optB88-vdW single point on a slab, with a search for lower electronic states, 2 runs (64 to 83 atoms): 32 to 47 s each on 16 vCPUs (AMD EPYC).", "RPBE single point on a slab, with a search for lower electronic states, 2 runs (64 to 83 atoms): 24 to 117 s each on 16 vCPUs (AMD EPYC).", "rev-vdW-DF2 force constants of an adsorbate by finite differences in the DFT code, 4 runs (83 atoms): 456 to 1,158 s each on 16 vCPUs (Intel Xeon)."]}